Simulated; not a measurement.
{"formula": "Ti3Rh2Au3", "space_group": "P-62m", "property": "optical response and colour of a metal", "method": {"name": "r²SCAN", "program": "dft", "known_error": "In our tests on 21 metals, its reflectance near 633 nm missed the measured one by 4 percentage points in the median, but by 19 to 28 in copper, TiN and AuAl₂, and in an earlier test by 38 in VN."}, "notes": ["The spectrum is that of independent particles, without local fields or spin–orbit coupling. The free electrons' damping isn't calculated, but taken as 0.1 eV. The transitions between bands are smeared by 0.1 eV, and their lifetimes, which would smooth peaks and dips, are left out.", "A reflectance is a flat surface's at normal incidence, and the colour is that of its mirror reflection in daylight. They and ε are means over polarisations. The film is free-standing and has that mean ε, and the sunlight is AM1.5G. The sphere is far smaller than the wavelength, and a value for a range is a mean over photon energy. The dip is the lowest clear local minimum from 390 to 750 nm, and its place is only rough.", "r²SCAN puts the filled d bands of Au too high, so any transitions from them begin too low, in a true metal by some tenths of an eV.", "The lowest plasmon is taken as the first energy at which ε₁ rises through zero with an ε₂ under 2, or under 5 if that zero is sharp. The strongest peak of energy loss can lie far higher. Over 8 eV ε₁ often grazes zero, so the plasmon can be many eV wide, and another zero could have counted. Its energy hasn't been tested against measurement."], "values": {"unscreened_plasma_energy_of_free_electrons_eV": 2.74, "least_unscreened_plasma_energy_over_polarisations_eV": 2.63, "polarisation_of_plasmon_and_onset": "along c", "lowest_plasmon_eV": 11.03, "interband_onset_eV": null, "reflectance_percent": {"450 nm": 52, "550 nm": 53, "633 nm": 52, "650 nm": 53}, "permittivity_at_633_nm": {"ε1": 3.0, "ε2": 21}, "dip_in_reflectance": {"wavelength_nm": 420, "reflectance_percent": 49}, "interband_ε2": {"0.5 eV": 65, "0.75 eV": 51, "1 eV": 45, "1.25 eV": 34, "1.5 eV": 38, "2 eV": 21, "3 eV": 17, "5 eV": 9.4}, "colour_CIELAB": {"L*": 78, "a*": -1, "b*": 1, "C*": 1}, "sunlight_absorbed_by_an_opaque_piece_percent": 42, "daylight_through_a_10_nm_film_percent": 21, "width_of_hyperbolic_range_eV": 0.0, "absorption_of_a_small_sphere_in_water_um2_per_um3": {"400 to 700 nm": 12, "700 to 1350 nm": 4.1}, "mean_interband_ε2_from_800_to_2500_nm": 45}, "structure": {"cell": {"a": 7.077, "c": 2.969}, "sites": [["Ti", "3f", 0.4122, 0, 0], ["Rh", "2d", "1/3", "2/3", 0.5], ["Au", "3g", 0.7678, 0, 0.5]], "relaxed_in": "r²SCAN", "starting_structure": "a calculated one from the Alexandria database"}, "ground_state": {"method": "r²SCAN", "program": "dft", "energy_above_hull_meV_per_atom": 30, "magnetic_order": "none"}, "notes_on_the_results": {"notes": ["The free electrons' plasma energy is 2.74 eV (2.6 across c and 2.9 along c). The plasmon is given for light polarised along c, where the crystal conducts best. That polarisation's ε₁ first rises through zero at 0.69 eV, but with an ε₂ of 45 that is too damped to count as a plasmon. The lowest zero that is sharp, or has little loss, is the plasmon at 11.03 eV.", "For light polarised along c, the ε₂ of the transitions between bands is already over 1 at 0.3 eV, the lowest energy that is looked at, so no onset is given. A clear window, in which it stays under 1 just above the plasmon, is looked for only where the plasmon lies under 5 eV.", "At 633 nm, by axis, ε is 5.2 + 20i across c and −1.6 + 23i along c. Depending on the polarisation, it reflects 50% across c and 57% along c, a contrast of 7 points.", "The absorption of a small sphere of it in water has no strong, clear peak between 0.5 and 5 eV, but rises to 50 μm² per μm³ by 5 eV. The sphere's plasmon needs ε₁ near −3.5 and a small ε₂.", "From 2.30 eV to 3.90 eV, ε₁ is negative for one polarisation and positive for another, and that is the widest of several such stretches. But to count as hyperbolic it has to be larger in size than ε₂ in both, and no such range is 0.05 eV wide. Within that stretch it comes nearest at 2.44 eV, where ε is 4.6 + 18i across c and −4.6 + 23i along c."]}, "run_times": {"this_property": ["r²SCAN single point with independent-particle optics (8 atoms, 540 k-points, 129 bands, k·p interpolation between the k-points): 97 s on 4 vCPUs (AMD EPYC)."]}}